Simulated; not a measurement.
{"material": "amorphous Ba₀.₆Hf₀.₄O₁.₄ on 4H-SiC", "family": "amorphous insulators on GaN and silicon carbide", "design": {"channel": "4H-SiC", "host": "Ba", "guest": "Hf", "share": 0.4, "nitrogen": 0}, "what": "one cell of amorphous Ba₀.₆Hf₀.₄O₁.₄", "formula": "Ba24Hf16O56", "method": "Quenched from the melt with the learned potential PET-MAD, which also gave the vibrations, and relaxed with its cell in r²SCAN (our DFT code). The gap with vibrations is from one snapshot, so its difference from the gap at rest is noisy. A gap is at Γ. It passes over one filled level for every 20 anions, and up to as many empty ones that are spread over fewer than ten atoms. The optical permittivity is from r²SCAN in VASP.", "check_against_measurements": {"summary": "Barriers for holes were compared with 18 photoemission values from three groups, mostly of simple oxides on GaN. A change of insulator within one group's values was 0.63 eV off, against 1.03 eV for predicting no change, but among the metal oxides alone it was hardly better than predicting no change. Barriers for electrons failed the same check (1.6 eV off, no better than no change), and oxynitrides, the interface's own dipole and the other properties are unchecked.", "properties": {"barrier for holes": {"bar": "missed, with an error in a change of 0.63 eV, where 0.5 was allowed and predicting no change gives 1.03", "least_change_taken_as_resolved": "0.65 eV"}}, "failed": {"barrier for electrons": "an error in a change of 1.63 eV, against a bar of 0.50 and 1.60 for predicting no change"}}, "known_limit": "Against 12 measured cases on GaN and SiC, ten of this method's conduction edges were within about 0.8 eV, as often high as low. MgO's was about 3 eV too low, and that of an oxide of Al and Ti 1.5 eV too high. So a change in the barrier for electrons between insulators was no better than predicting none.", "caveats": ["By our own rule, a cell is partly crystallised if its cations' strongest Bragg peak is over half a perfect crystal's. Glassy ones have 0.15 to 0.4 of it, and some lie between.", "The hybrid's gaps of these glasses can miss those of real films by about 2 eV either way. Silica's is 9.9 eV against a measured 8.9 (Afanas'ev and Stesmans, 2000), and MgO's barriers on GaN are 2.3 eV for holes and 0.1 for electrons, against a measured 1.2 and 2.8 (Supardan and colleagues, 2019)."], "quench_ps": 13.8, "partly_crystallised": false, "density_g_cm3": 6.443, "optical_permittivity_zz": 3.509, "gap_ev": {"r2scan": 3.486, "hse06": 4.41, "dielectric_dependent_pbe0": 5.435, "dielectric_dependent_pbe0_with_vibrations": 5.256}, "cations": {"Ba": {"anions_around": 5.75, "median_bond_angstrom": 2.719}, "Hf": {"anions_around": 5.188, "median_bond_angstrom": 2.049}}, "largest_force_left_ev_angstrom": 0.031, "structure_from_learned_potential": {"lattice_angstrom": [[12.194, 0.0, 0.0], [0.0, 12.194, 0.0], [0.0, 0.0, 12.194]], "sites_fractional": [["Ba", 0.8266, 0.468, 0.6952], ["O", 0.9123, 0.1882, 0.9592], ["O", 0.9001, 0.6025, 0.1257], ["Hf", 0.1925, 0.4421, 0.7491], ["Ba", 0.9132, 0.9126, 0.2349], ["Ba", 0.6792, 0.5805, 0.2121], ["Hf", 0.9829, 0.0273, 0.9912], ["Ba", 0.2637, 0.9386, 0.0255], ["O", 0.3946, 0.0803, 0.399], ["O", 0.873, 0.8804, 0.4825], ["O", 0.9666, 0.2809, 0.7158], ["Ba", 0.7623, 0.7373, 0.9943], ["O", 0.4995, 0.9877, 0.1841], ["Hf", 0.46, 0.9788, 0.5166], ["O", 0.7113, 0.8077, 0.214], ["Hf", 0.4857, 0.981, 0.7735], ["Ba", 0.1158, 0.1402, 0.3004], ["O", 0.3747, 0.8968, 0.8524], ["Ba", 0.3917, 0.2791, 0.8926], ["Hf", 0.0842, 0.7136, 0.1096], ["O", 0.7296, 0.0562, 0.263], ["O", 0.2374, 0.6329, 0.4423], ["Hf", 0.9759, 0.5273, 0.9793], ["O", 0.3771, 0.8463, 0.4803], ["Hf", 0.1174, 0.5628, 0.5274], ["Ba", 0.8763, 0.6748, 0.4044], ["O", 0.8083, 0.8023, 0.7731], ["O", 0.9389, 0.0278, 0.8122], ["Hf", 0.6281, 0.2208, 0.7001], ["Ba", 0.8205, 0.2452, 0.1604], ["Ba", 0.3011, 0.7845, 0.667], ["O", 0.3827, 0.4223, 0.0558], ["Hf", 0.014, 0.9494, 0.5135], ["O", 0.171, 0.6015, 0.6847], ["Ba", 0.6434, 0.3993, 0.4277], ["Ba", 0.6197, 0.0806, 0.0174], ["O", 0.244, 0.7439, 0.1182], ["Ba", 0.0074, 0.7358, 0.7531], ["O", 0.7362, 0.2832, 0.8218], ["O", 0.6314, 0.5314, 0.7345], ["Ba", 0.6646, 0.4479, 0.9357], ["O", 0.2385, 0.2838, 0.7552], ["O", 0.4828, 0.5033, 0.2644], ["O", 0.9648, 0.6072, 0.5797], ["O", 0.7345, 0.2901, 0.5866], ["Hf", 0.8714, 0.1908, 0.8028], ["Ba", 0.6597, 0.7289, 0.6324], ["O", 0.509, 0.3299, 0.724], ["O", 0.557, 0.134, 0.5761], ["O", 0.0372, 0.7459, 0.26], ["O", 0.4606, 0.6553, 0.6427], ["O", 0.0872, 0.9492, 0.3736], ["Hf", 0.978, 0.4686, 0.228], ["O", 0.4611, 0.4472, 0.5341], ["Ba", 0.1083, 0.2794, 0.0252], ["Ba", 0.2478, 0.4779, 0.2754], ["O", 0.3952, 0.2842, 0.2916], ["O", 0.6229, 0.9313, 0.867], ["O", 0.1028, 0.8899, 0.634], ["O", 0.9838, 0.0934, 0.1441], ["O", 0.1073, 0.5428, 0.1266], ["O", 0.1309, 0.0787, 0.9386], ["O", 0.3669, 0.0293, 0.6521], ["O", 0.6803, 0.6004, 0.4472], ["O", 0.044, 0.5153, 0.3795], ["Ba", 0.4589, 0.6424, 0.4336], ["O", 0.6398, 0.3679, 0.1369], ["Ba", 0.7474, 0.0638, 0.5025], ["Ba", 0.9709, 0.3125, 0.508], ["Ba", 0.2343, 0.8181, 0.3293], ["O", 0.2664, 0.0839, 0.1797], ["Ba", 0.3739, 0.2521, 0.5518], ["O", 0.0422, 0.8805, 0.0553], ["O", 0.0395, 0.6768, 0.9511], ["O", 0.8464, 0.5472, 0.8867], ["Hf", 0.4803, 0.366, 0.17], ["O", 0.9889, 0.1082, 0.5212], ["O", 0.8403, 0.4155, 0.3011], ["Hf", 0.4795, 0.4997, 0.6865], ["O", 0.9409, 0.3931, 0.074], ["O", 0.1507, 0.4109, 0.581], ["O", 0.0906, 0.4486, 0.8781], ["Hf", 0.4068, 0.1231, 0.2373], ["O", 0.8191, 0.9595, 0.9818], ["O", 0.5977, 0.9279, 0.4252], ["Ba", 0.3902, 0.6213, 0.9941], ["O", 0.592, 0.623, 0.0235], ["O", 0.4733, 0.2029, 0.1033], ["Ba", 0.1465, 0.0928, 0.7306], ["O", 0.7499, 0.0869, 0.726], ["O", 0.3475, 0.4868, 0.796], ["Hf", 0.7806, 0.95, 0.8211], ["O", 0.5487, 0.9041, 0.6455], ["O", 0.0783, 0.3358, 0.2435], ["Hf", 0.6283, 0.9336, 0.2689], ["O", 0.5295, 0.1321, 0.827]]}, "structure_after_r2scan": {"lattice_angstrom": [[12.221, 0.192, 0.12], [0.192, 12.499, 0.122], [0.12, 0.122, 11.896]], "sites_fractional": [["Ba", 0.834, 0.4718, 0.7068], ["O", 0.9073, 0.1809, 0.9549], ["O", 0.8722, 0.5676, 0.1778], ["Hf", 0.1896, 0.4462, 0.7599], ["Ba", 0.9141, 0.9206, 0.2341], ["Ba", 0.6631, 0.6026, 0.2179], ["Hf", 0.9866, 0.0255, 0.9822], ["Ba", 0.2698, 0.9437, 0.0288], ["O", 0.388, 0.0828, 0.3891], ["O", 0.8801, 0.9018, 0.4689], ["O", 0.9491, 0.2896, 0.7256], ["Ba", 0.7592, 0.7413, 0.9866], ["O", 0.4973, 0.996, 0.1715], ["Hf", 0.4541, 0.9796, 0.5114], ["O", 0.7098, 0.8141, 0.2086], ["Hf", 0.4855, 0.9683, 0.7745], ["Ba", 0.1246, 0.1451, 0.2911], ["O", 0.3805, 0.8799, 0.857], ["Ba", 0.3931, 0.2767, 0.9045], ["Hf", 0.0856, 0.7218, 0.1028], ["O", 0.7278, 0.0536, 0.2491], ["O", 0.2297, 0.6313, 0.4385], ["Hf", 0.9639, 0.5277, 0.9984], ["O", 0.3781, 0.8488, 0.4735], ["Hf", 0.1157, 0.5606, 0.5324], ["Ba", 0.8807, 0.6816, 0.3989], ["O", 0.815, 0.8028, 0.7595], ["O", 0.9398, 0.0314, 0.8007], ["Hf", 0.6174, 0.2111, 0.7014], ["Ba", 0.8118, 0.2373, 0.1559], ["Ba", 0.3011, 0.786, 0.6676], ["O", 0.4285, 0.4296, 0.0396], ["Hf", 0.0222, 0.9554, 0.5103], ["O", 0.1718, 0.6035, 0.6866], ["Ba", 0.6659, 0.4029, 0.4319], ["Ba", 0.6318, 0.083, 0.002], ["O", 0.247, 0.739, 0.1075], ["Ba", 0.0127, 0.7324, 0.7585], ["O", 0.7112, 0.2541, 0.8448], ["O", 0.6282, 0.5157, 0.7407], ["Ba", 0.6584, 0.4434, 0.9496], ["O", 0.2128, 0.2912, 0.8019], ["O", 0.4612, 0.5184, 0.2609], ["O", 0.965, 0.6117, 0.5856], ["O", 0.7315, 0.2821, 0.598], ["Hf", 0.8584, 0.1861, 0.7987], ["Ba", 0.6542, 0.7196, 0.6415], ["O", 0.498, 0.321, 0.7191], ["O", 0.5516, 0.1326, 0.5699], ["O", 0.0369, 0.7504, 0.2543], ["O", 0.4569, 0.6455, 0.6515], ["O", 0.0952, 0.9525, 0.365], ["Hf", 0.9714, 0.4445, 0.2432], ["O", 0.4705, 0.4486, 0.5294], ["Ba", 0.1006, 0.2723, 0.0058], ["Ba", 0.2393, 0.4919, 0.2608], ["O", 0.3999, 0.2901, 0.2965], ["O", 0.6306, 0.9241, 0.8605], ["O", 0.1056, 0.8825, 0.6296], ["O", 0.9891, 0.0907, 0.1386], ["O", 0.0895, 0.5535, 0.1202], ["O", 0.1332, 0.0712, 0.9275], ["O", 0.3634, 0.0211, 0.6539], ["O", 0.688, 0.6016, 0.4523], ["O", 0.0364, 0.5063, 0.3883], ["Ba", 0.4541, 0.6384, 0.4372], ["O", 0.6499, 0.3887, 0.1844], ["Ba", 0.7435, 0.0713, 0.489], ["Ba", 0.978, 0.3087, 0.5135], ["Ba", 0.2345, 0.8115, 0.3271], ["O", 0.2807, 0.1222, 0.148], ["Ba", 0.3837, 0.2624, 0.5235], ["O", 0.056, 0.884, 0.047], ["O", 0.981, 0.6895, 0.9761], ["O", 0.8322, 0.542, 0.9025], ["Hf", 0.4905, 0.3788, 0.1822], ["O", 0.0186, 0.1115, 0.5249], ["O", 0.8703, 0.3472, 0.3277], ["Hf", 0.4794, 0.4898, 0.6885], ["O", 0.9386, 0.3856, 0.0807], ["O", 0.1543, 0.4117, 0.5926], ["O", 0.0743, 0.4739, 0.8797], ["Hf", 0.4147, 0.137, 0.2262], ["O", 0.8267, 0.9544, 0.9743], ["O", 0.5965, 0.9398, 0.4191], ["Ba", 0.4012, 0.6293, 0.979], ["O", 0.5947, 0.6286, 0.018], ["O", 0.5078, 0.2189, 0.1111], ["Ba", 0.1545, 0.1, 0.7213], ["O", 0.7457, 0.0804, 0.7167], ["O", 0.3447, 0.4797, 0.7981], ["Hf", 0.7883, 0.9467, 0.8101], ["O", 0.5431, 0.8956, 0.6394], ["O", 0.1049, 0.3413, 0.2352], ["Hf", 0.6251, 0.9392, 0.2591], ["O", 0.5169, 0.1182, 0.8249]]}, "run_times": ["r²SCAN and HSE06 on the channel's crystal in our DFT code (8 atoms): 8 s on 16 vCPUs (Intel Xeon).", "melt, quench and vibrations of the glass with PET-MAD, 6 runs (96 atoms): 1,616 to 1,726 s each on 4 vCPUs (AMD EPYC).", "r²SCAN relaxation of the glass in our DFT code, 6 runs (96 atoms): 256 to 1,363 s each on 16 vCPUs (AMD EPYC, Intel Xeon).", "levels of the glass in our DFT code, once with HSE06 and twice with dielectric-dependent PBE0, 6 runs (96 atoms): 517 to 951 s each on 16 vCPUs (AMD EPYC).", "melt and quench of the insulator on the channel with PET-MAD, 10 runs (264 atoms): 1,079 to 1,382 s each on 16 vCPUs (AMD EPYC).", "r²SCAN relaxation of the stack in our DFT code, 10 runs (360 atoms): 238 to 875 s each on 16 vCPUs (Intel Xeon)."]}